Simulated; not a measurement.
{"title": "On α-AlF₃(01-12) at its fivefold site, one Al atom takes 1 dmae in exchange for the surface's halide", "sort": "ligand exchange", "process": "A model of a step in thermal atomic layer etching. Materials and reagents are varied systematically, so this pair needn't be a known or workable etch.", "surface": "α-AlF₃(01-12) at its fivefold site. The reacting atom is one of the top Al atoms, chosen for its low coordination. It starts with 5 F as neighbours, of which no F is terminal.", "notation": "Each energy is that of its equation's right side less the left, so it's negative where energy is released. What isn't in square brackets is a gas. dmae is 2-dimethylaminoethoxide.", "series": [{"series": "On fluorides and fluorinated surfaces, a metal atom takes 1 dmae in exchange for the surface's halide", "what_changes": "the surface", "here": "α-AlF₃(01-12) at its fivefold site"}, {"series": "On surfaces of AlF₃, a metal atom takes 1 dmae in exchange for the surface's halide", "what_changes": "the face or the site", "here": "α-AlF₃(01-12) at its fivefold site"}, {"series": "On α-AlF₃(01-12) at its fivefold site, one Al atom takes 1 of an anionic ligand in exchange for the surface's halide", "what_changes": "the ligand", "here": "dmae"}, {"series": "On α-AlF₃(01-12) at its fivefold site, one Al atom takes one dmae after another", "what_changes": "their number", "here": 1}], "method": {"slab": "The slab was cut from the crystal, at r²SCAN+rVV10's lattice, as a stoichiometric and nonpolar one whose ending the learned potential PET-MAD chose. Both its sides were relaxed in r²SCAN+rVV10 before its lowest atoms were held. For this record DFT relaxed all but the 56 held atoms of the slab's 192 (Al₄₈F₁₄₄), in a periodic cell of 13.87 by 13.87 Å at 88° (1.92 nm²) that is 30 Å high.", "dft": "Plane-wave PAW DFT in our DFT code, with a cutoff of 570 eV (around which the plane waves fade out), the Γ point alone, Gaussian smearing of 0.02 eV and a dipole correction. Each gas is one molecule in a box, at the same cutoff. Structures were converged on r²SCAN+rVV10's own forces, to 0.03 eV/Å unless a doubt says otherwise, by our optimiser, in which a learned potential only chooses the next point. Each energy is then a single point with a search for lower electronic states, magnetic ones included. The values in HSE06-D3(BJ), rev-vdW-DF2, RPBE and ωB97M-V are such single points on r²SCAN+rVV10's structures, and not those methods' own minima or saddles. RPBE has no dispersion term, so can put a state that dispersion binds, as it does a large adsorbed molecule, far too high.", "search": "Each changed surface was searched with the potential PET-MAD-S 1.6, learned from r²SCAN without spin, with D3(BJ) added, in 144 to 576 relaxations from random starts, short hot dynamics, ligands placed anew and hops of anions. Only forms in which every ligand is whole and bonded to the reacting atom, and no other metal atom has moved by over 1.6 Å, were counted. Those counts include a deeper search, from new starts and with more moves of anions, for the surface without its Al atom and 3 F. The vacancy was also searched without the limit on moves. More starts were then made from these states' forms and their relatives' (with other ligands, or more or fewer, on this slab or a like one), and most were first relaxed and ranked with a second learned potential. Such a start led DFT to the given form of [the surface with 1 dmae on its Al atom and 1 F fewer] and [the surface without its Al atom and 3 F, with its other metal atoms free to change sites]. This record's counts and times leave out that ranking, and the starts that weren't kept. Molecules' shapes and spins were searched with the learned potential OrbMol-v2. DFT relaxed the lowest one or few of each, and its own lowest is given. A lower form may exist.", "crystal": "The bulk crystal is AlF₃ in the space group R-3c, relaxed in r²SCAN+rVV10, with a 5×5×5 mesh of k-points."}, "known_errors": ["This sort missed our check against the temperatures at which chlorosilanes and TiCl₄ begin to etch fluoride powders, which tests only an order. Over 17 cases, the energy of an atom's whole removal from one flat face in r²SCAN+rVV10 put 28 of 38 like pairs (74%) in the measured order, where the mark was 75% and chance gives 50%. Those cases rest on seven slabs, and no other ligand or sort of surface was tested.", "A search with twice the effort and another seed led DFT to a form of one of the changed surfaces over 0.1 eV lower in 11 of 46 repeated cases (by up to 1.33 eV). Those repeats were made without any deeper search. On halides, slabs with 1.5 to 2.1 times the atoms changed 12 cases' energies by 0.076 eV on average (2.1% of their mean size), and by at most 0.22. VASP, on the same structures and where it found the same total moments, changed 26 cases' energies by 0.035 eV on average (1.3% of their mean size), and by at most 0.18. A finer k-mesh changed 24 cases' energies by 0.007 eV on average (0.2% of their mean size), and by at most 0.08.", "With two or more ligands on the atom, one search alone can miss a far lower form. ", "Molecules and crystals passed our check of the changes between like cases, against measured or tabulated enthalpies, which include the vibrations that these energies lack. r²SCAN+rVV10's mean errors, with their shares of the enthalpies' mean size, were 0.17 eV (5%) for 19 sublimations of halides, 0.10 eV (9%) for 13 gaseous dimers and adducts, 0.31 eV (33%) for 9 gas reactions that each exchange two to four F for Cl (half of it from InF₃ alone) and 0.33 eV (35%) for 4 reactions that form gaseous acetylacetonates. In the first two groups its values mostly lie above the enthalpies. On r²SCAN+rVV10's structures the four shares were 4, 8, 50 and 52% in HSE06-D3(BJ); 11, 10, 39 and 46% in rev-vdW-DF2; 43, 42, 41 and 53% in RPBE; 4, 5, 35 and 24% in ωB97M-V.", "Energies are electronic ones, extrapolated to no smearing, with no zero-point, thermal or entropy terms and no spin–orbit coupling. They hold for this slab and coverage, and the slab's size wasn't varied for this case.", "These are differences between minima. No barrier was calculated, nor any decomposition of the ligands, and each gas is the one written molecule, though some would condense or form larger ones."], "values": [{"quantity": "energy to take up the last ligand from its acid", "definition": "[the starting surface] + Hdmae → [the surface with 1 dmae on its Al atom and 1 F fewer] + HF", "eV": {"r²SCAN+rVV10": -1.27, "HSE06-D3(BJ)": -1.19, "rev-vdW-DF2": -1.12, "RPBE": 0.1, "ωB97M-V": -1.36}, "agreement": "The 4 methods with dispersion agree on the sign, and span 0.24 eV, or 19% of r²SCAN+rVV10's value. RPBE, without dispersion, has the opposite sign to r²SCAN+rVV10."}, {"quantity": "energy for the atom to leave with its ligands", "definition": "[the surface with 1 dmae on its Al atom and 1 F fewer] → [the surface without its Al atom and 3 F] + AlF₂(dmae)", "eV": {"r²SCAN+rVV10": 6.06, "HSE06-D3(BJ)": 5.54, "rev-vdW-DF2": 5.1, "RPBE": 2.62, "ωB97M-V": 5.92}, "agreement": "The 4 methods with dispersion agree on the sign, and span 0.96 eV, or 16% of r²SCAN+rVV10's value. RPBE, without dispersion, has the same sign as r²SCAN+rVV10."}, {"quantity": "energy for the atom to leave as its plain halide", "definition": "[the starting surface] → [the surface without its Al atom and 3 F] + AlF₃", "eV": {"r²SCAN+rVV10": 5.7, "HSE06-D3(BJ)": 5.23, "rev-vdW-DF2": 4.76, "RPBE": 3.24, "ωB97M-V": 5.46}, "agreement": "The 4 methods with dispersion agree on the sign, and span 0.94 eV, or 16% of r²SCAN+rVV10's value. RPBE, without dispersion, has the same sign as r²SCAN+rVV10."}, {"quantity": "energy of the whole removal from this site", "definition": "[the starting surface] + Hdmae → [the surface without its Al atom and 3 F] + AlF₂(dmae) + HF", "eV": {"r²SCAN+rVV10": 4.78, "HSE06-D3(BJ)": 4.35, "rev-vdW-DF2": 3.98, "RPBE": 2.72, "ωB97M-V": 4.57}, "agreement": "The 4 methods with dispersion agree on the sign, and span 0.80 eV, or 17% of r²SCAN+rVV10's value. RPBE, without dispersion, has the same sign as r²SCAN+rVV10."}, {"quantity": "energy of the vacancy's healing", "definition": "[the surface without its Al atom and 3 F] → [the surface without its Al atom and 3 F, with its other metal atoms free to change sites]", "eV": {"r²SCAN+rVV10": -0.71, "HSE06-D3(BJ)": -0.54, "rev-vdW-DF2": -0.72, "RPBE": -0.78, "ωB97M-V": -0.74}, "agreement": "The 4 methods with dispersion agree on the sign, and span 0.20 eV, or 28% of r²SCAN+rVV10's value. RPBE, without dispersion, has the same sign as r²SCAN+rVV10."}, {"quantity": "energy of the whole removal from the bulk crystal", "definition": "[one Al atom's share of the bulk crystal] + Hdmae → AlF₂(dmae) + HF", "eV": {"r²SCAN+rVV10": 2.52, "HSE06-D3(BJ)": 2.26, "rev-vdW-DF2": 2.05, "RPBE": 1.3, "ωB97M-V": 2.36}, "agreement": "The 4 methods with dispersion agree on the sign, and span 0.47 eV, or 19% of r²SCAN+rVV10's value. RPBE, without dispersion, has the same sign as r²SCAN+rVV10."}], "notes": ["With 1 dmae, 1 of the surface's own F has gone to a new site, and that state's energy includes this, on which the methods can differ much.", "The energies of leaving and removal are to the vacancy at the atom's own site. Adding the energy of healing gives them once its neighbours have moved."], "states": {"about": "All of these are r²SCAN+rVV10's, unless a key names another method. An atom's number is its place in the cell, and a bonded neighbour is any atom within about 1.3 times the sum of the covalent radii. A slab's gap and edges are those of the whole thin slab at its k-points, surface states and underside included, so they aren't the material's own. Where a molecule has no bound empty level, its LUMO is a state of its box. The dipole is the whole cell's, and is positive where its positive end is on top. Numbers differ from state to state. Positions are those of the reacting atom, its ligands and their bonded neighbours, or of the atoms around a vacancy, with the vacuum along +z.", "each": [{"state": "the starting surface", "formula": "Al₄₈F₁₄₄", "bonded_neighbours_Å": {"Al16": "F102 1.73, F103 1.75, F101 1.76, F100 1.76, F104 1.76"}, "bonds_that_tie_it_to_the_surface_Å": {"Al16": [1.73, 1.75, 1.76, 1.76, 1.76]}, "bader_charges_e": {"Al16": 2.66}, "gap_eV": {"r²SCAN+rVV10": 6.76, "HSE06-D3(BJ)": 8.2}, "band_edges_from_the_vacuum_eV": {"r²SCAN+rVV10": {"highest_filled": -10.18, "lowest_empty": -3.42}, "HSE06-D3(BJ)": {"highest_filled": -11.37, "lowest_empty": -3.17}}, "dipole_e_Å": 0.0, "positions_Å": "Al16 10.92 3.88 14.53; F100 12.66 4.09 14.42; F101 10.80 5.52 15.13; F102 10.51 4.20 12.88; F103 9.29 3.56 15.10; F104 11.20 2.14 14.41"}, {"state": "the surface with 1 dmae on its Al atom and 1 F fewer", "formula": "Al₄₈C₄H₁₀NOF₁₄₃", "other_starts_relaxed_by_dft_lie_higher_by_eV": [0.28, 0.3, 0.34, 0.41], "bonded_neighbours_Å": {"Al16": "F101 1.72, F103 1.75, F102 1.78, F100 1.78, O192 1.80"}, "bonds_that_tie_it_to_the_surface_Å": {"Al16": [1.72, 1.75, 1.78, 1.78]}, "ligands'_bonds_to_metal_atoms_Å": ["dmae: O192–Al15 1.88, O192–Al16 1.80, N195–Al15 2.09"], "rise_from_its_starting_place_Å": -0.07, "bader_charges_e": {"Al16": 2.64, "O192": -1.42, "N195": -1.19, "sum over the ligands": -0.76}, "gap_eV": {"r²SCAN+rVV10": 6.29, "HSE06-D3(BJ)": 7.55}, "band_edges_from_the_vacuum_eV": {"r²SCAN+rVV10": {"highest_filled": -8.65, "lowest_empty": -2.36}, "HSE06-D3(BJ)": {"highest_filled": -9.64, "lowest_empty": -2.09}}, "dipole_e_Å": 1.17, "positions_Å": "Al15 11.11 7.25 14.98; Al16 10.96 3.87 14.46; F100 12.71 4.10 14.27; F101 10.50 4.24 12.85; F102 9.29 3.49 14.97; F103 11.27 2.16 14.39; O192 10.88 5.42 15.37; C193 11.01 5.11 16.80; C194 10.31 6.22 17.52; N195 10.83 7.53 17.03; C196 9.84 8.56 17.46; C197 12.11 7.83 17.72; H198 10.52 4.16 17.01; H199 12.07 5.03 17.04; H200 10.44 6.15 18.60; H201 9.24 6.16 17.30; H202 9.68 8.45 18.54; H203 8.89 8.41 16.96; H204 10.23 9.55 17.25; H205 12.52 8.76 17.32; H206 11.92 7.96 18.79; H207 12.82 7.02 17.58"}, {"state": "Hdmae", "formula": "C₄H₁₁NO", "bonded_neighbours_Å": {"H1": "O2 0.97"}, "bader_charges_e": {"H1": 0.57, "O2": -1.14, "N5": -1.05}}, {"state": "HF", "formula": "HF", "bonded_neighbours_Å": {"H1": "F2 0.92"}, "bader_charges_e": {"H1": 0.72, "F2": -0.72}}, {"state": "the surface without its Al atom and 3 F", "formula": "Al₄₇F₁₄₁", "other_starts_relaxed_by_dft_lie_higher_by_eV": [0.11, 0.18, 0.31], "bonded_neighbours_Å": {"F100": "Al14 1.70", "F101": "Al17 1.64", "Al35": "F176 1.64, F146 1.74, F91 1.78, F103 1.85, F141 1.87", "Al15": "F174 1.64, F98 1.77, F97 1.80, F99 1.82, F137 1.84", "Al17": "F101 1.64, F60 1.76, F114 1.81, F64 1.83, F102 1.83", "Al44": "F179 1.64, F171 1.72, F166 1.77, F167 1.85, F172 1.88", "F99": "Al43 1.78, Al15 1.82", "Al43": "F170 1.73, F168 1.75, F172 1.76, F169 1.77, F99 1.78"}, "gap_eV": {"r²SCAN+rVV10": 6.02, "HSE06-D3(BJ)": 7.42}, "dipole_e_Å": 0.46, "positions_Å": "Al15 11.12 7.30 14.75; Al17 10.87 0.34 14.80; Al35 7.53 3.87 14.70; Al43 14.56 7.33 14.50; Al44 14.53 3.80 14.86; F99 12.89 7.02 15.03; F100 10.51 4.28 12.85; F101 11.01 1.89 15.33"}, {"state": "AlF₂(dmae)", "formula": "AlC₄H₁₀NOF₂", "bonded_neighbours_Å": {"Al1": "F3 1.66, F2 1.66, O4 1.73, N7 2.00"}, "bader_charges_e": {"Al1": 2.58, "F2": -0.89, "F3": -0.89, "O4": -1.37, "N7": -1.21}, "homo_lumo_gap_eV": {"r²SCAN+rVV10": 6.07, "HSE06-D3(BJ)": 6.6}, "positions_Å": "Al1 9.17 7.06 7.27; F2 10.31 7.23 6.08; F3 9.66 6.17 8.58; O4 7.51 6.97 6.80; C5 6.80 8.18 6.91; C6 7.79 9.34 7.03; N7 8.90 8.93 7.94; C8 10.07 9.82 7.79; C9 8.46 8.91 9.35; H10 6.13 8.15 7.79; H11 6.17 8.35 6.04; H12 7.33 10.27 7.40; H13 8.24 9.54 6.06; H14 10.87 9.47 8.44; H15 10.42 9.78 6.76; H16 9.81 10.84 8.06; H17 9.28 8.54 9.97; H18 8.17 9.91 9.66; H19 7.62 8.23 9.46"}, {"state": "AlF₃", "formula": "AlF₃", "bonded_neighbours_Å": {"Al1": "F4 1.63, F3 1.63, F2 1.63"}, "bader_charges_e": {"Al1": 2.6, "F4": -0.87}}, {"state": "the surface without its Al atom and 3 F, with its other metal atoms free to change sites", "formula": "Al₄₇F₁₄₁", "other_starts_relaxed_by_dft_lie_higher_by_eV": [0.34, 0.46, 0.76, 0.89], "bonded_neighbours_Å": {"Al44": "F101 1.77, F100 1.78, F99 1.81, F91 1.90, F102 1.93, F142 1.97", "F102": "Al17 1.89, Al44 1.93", "F99": "Al44 1.81, Al15 1.90", "F100": "Al44 1.78, Al14 1.80", "F101": "Al44 1.77, Al35 1.84", "Al35": "F177 1.63, F175 1.81, F104 1.82, F178 1.83, F101 1.84", "Al16": "F136 1.76, F149 1.78, F105 1.80, F178 1.82, F104 1.82, F103 1.83", "Al33": "F171 1.63, F148 1.77, F147 1.80, F172 1.81, F166 1.89"}, "gap_eV": {"r²SCAN+rVV10": 6.68, "HSE06-D3(BJ)": 8.1}, "dipole_e_Å": 0.27}]}, "run_times": ["r²SCAN+rVV10 relaxation in our DFT code, with the learned potential PET-MAD choosing the steps, 15 runs (188 to 207 atoms): 57 to 470 s each on 16 vCPUs (AMD EPYC, AMD EPYC 9755, Intel Xeon, Intel Xeon 6975P-C).", "r²SCAN+rVV10 single point in our DFT code, with a search for lower electronic states, 15 runs (188 to 207 atoms): 75 to 296 s each on 16 vCPUs (AMD EPYC, AMD EPYC 9755, Intel Xeon 6975P-C).", "search for low forms with the learned potential PET-MAD and D3(BJ), 3 runs (188 to 207 atoms): 4,120 to 7,490 s each on 16 vCPUs (AMD EPYC).", "search for low forms with the learned potential PET-MAD and D3(BJ), 3 runs (188 to 192 atoms): 2,976 to 3,801 s each on 32 vCPUs (AMD EPYC).", "rev-vdW-DF2 single point in our DFT code, with a search for lower electronic states, 4 runs (188 to 207 atoms): 57 to 191 s each on 16 vCPUs (AMD EPYC, AMD EPYC 9755).", "RPBE single point in our DFT code, with a search for lower electronic states, 4 runs (188 to 207 atoms): 40 to 143 s each on 16 vCPUs (AMD EPYC, AMD EPYC 9755).", "HSE06-D3(BJ) single point in our DFT code, with a search for lower electronic states, 2 runs (188 to 192 atoms): 16 to 24 s each on one H200.", "ωB97M-V single point in our DFT code, with a search for lower electronic states, 2 runs (188 to 192 atoms): 45 to 52 s each on one H200.", "HSE06-D3(BJ) single point in our DFT code, with a search for lower electronic states, 2 runs (188 to 207 atoms): 25 to 29 s each on one H100.", "ωB97M-V single point in our DFT code, with a search for lower electronic states, 2 runs (188 to 207 atoms): 46 to 55 s each on one H100.", "search for a molecule's low forms with the learned potential OrbMol-v2, 4 runs (2 to 19 atoms): 16 to 59 s each on 8 vCPUs (AMD EPYC).", "r²SCAN+rVV10 relaxation of a molecule in our DFT code, with the learned potential OrbMol-v2 choosing the steps, 4 runs (2 to 19 atoms): 12 to 85 s each on 16 vCPUs (AMD EPYC, Intel Xeon).", "r²SCAN+rVV10 single point of a molecule in our DFT code, with a search for lower electronic states, 4 runs (2 to 19 atoms): 29 to 72 s each on 8 vCPUs (AMD EPYC).", "rev-vdW-DF2 single point of a molecule in our DFT code, with a search for lower electronic states, 4 runs (2 to 19 atoms): 18 to 35 s each on 8 vCPUs (AMD EPYC).", "RPBE single point of a molecule in our DFT code, with a search for lower electronic states, 4 runs (2 to 19 atoms): 9 to 19 s each on 8 vCPUs (AMD EPYC).", "HSE06-D3(BJ) single point of a molecule in our DFT code, with a search for lower electronic states (17 atoms): 17 s on one H200.", "ωB97M-V single point of a molecule in our DFT code, with a search for lower electronic states (17 atoms): 19 s on one H200.", "HSE06-D3(BJ) single point of a molecule in our DFT code, with a search for lower electronic states, 2 runs (2 to 4 atoms): 19 to 20 s each on 8 vCPUs (AMD EPYC).", "ωB97M-V single point of a molecule in our DFT code, with a search for lower electronic states, 2 runs (2 to 4 atoms): 63 to 66 s each on 8 vCPUs (AMD EPYC).", "HSE06-D3(BJ) single point of a molecule in our DFT code, with a search for lower electronic states (19 atoms): 14 s on one H100.", "ωB97M-V single point of a molecule in our DFT code, with a search for lower electronic states (19 atoms): 20 s on one H100.", "r²SCAN+rVV10 single point of the bulk crystal in our DFT code, with a search for lower electronic states (8 atoms): 4 s on 16 vCPUs (AMD EPYC).", "rev-vdW-DF2 single point of the bulk crystal in our DFT code, with a search for lower electronic states (8 atoms): 4 s on 16 vCPUs (AMD EPYC).", "RPBE single point of the bulk crystal in our DFT code, with a search for lower electronic states (8 atoms): 3 s on 16 vCPUs (AMD EPYC).", "HSE06-D3(BJ) single point of the bulk crystal in our DFT code, with a search for lower electronic states (8 atoms): 42 s on 16 vCPUs (AMD EPYC).", "ωB97M-V single point of the bulk crystal in our DFT code, with a search for lower electronic states (8 atoms): 23 s on one H200."]}